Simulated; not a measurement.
{"formula": "Cu", "space_group": "Im-3m", "property": "orbital make-up of the electronic states", "method": {"name": "r²SCAN, with Löwdin's projections of the states", "program": "our DFT code", "known_error": "In our tests on 61 crystals, our DFT code and VASP agreed within 0.05 eV on a centre and 1 point on a share nine times in ten, but another choice of orbitals often changes a share by 10 to 60% of itself, and typically moves a centre by 0.1 eV, or by 0.3 for an early metal's d and 0.7 for a metal's p."}, "notes": ["Our DFT code projects the states on free atoms' orbitals, made orthogonal by Löwdin's method, and our own script averages over energy, so counts and shares are approximate.", "A shell's centre is the mean energy of the middle 80% of its filled states, over all its element's atoms, and its marks are the means around their 10% and 90% points. Its count includes its share of the bonds, so a formally empty shell has one too.", "Energies are from the Fermi level, and states are counted down to −12 eV. A shell may have gaps between its marks, so its centre is a mean and needn't be a level. Weight in a distant band can pull a mark far out, and the centre too.", "Densities of states are of both spins, and are converged to about 5%, except beside narrow peaks and in dips. Those at the Fermi level are averaged over about 0.1 eV, so beside a steep edge they take in its tail."], "caution": "Some of these results are doubtful; see the notes after them.", "values": {"filled_shells": {"Cu 3d": {"electrons_per_atom": 9.8, "centre_eV": -3.0, "lower_mark_eV": -4.6, "upper_mark_eV": -1.8}}, "states_at_the_fermi_level_per_eV_per_atom": 0.3, "mean_states_per_eV_per_atom_in_ranges_from_the_fermi_level": {"−1.5 to 0 eV": 0.35, "−0.3 to 0 eV": 0.31, "0 to 0.3 eV": 0.29, "0 to 1.5 eV": 0.27}, "shares_at_the_fermi_level_percent": {"Cu 3d": 34, "the rest": 66}, "states_at_the_fermi_level_per_eV_per_atom_of_its_element": {"Cu 3d": 0.099}}, "structure": {"cell": {"a": 2.842}, "sites": [["Cu", "2a", 0, 0, 0]], "relaxed_in": "r²SCAN", "starting_structure": "a calculated one from the Open Quantum Materials Database"}, "ground_state": {"method": "r²SCAN", "program": "our DFT code", "energy_above_hull_meV_per_atom": 35, "magnetic_order": "none"}, "notes_on_the_results": {"notes": ["Within 1.5 eV of the Fermi level the density of states, per eV and atom and averaged over about 0.1 eV, is highest (1.11) at the lower end of that range. Within 1.5 eV of the Fermi level it is lowest (0.24) at the upper end of that range.", "The rest of the states lies in shells that aren't named, such as most elements' outer s, or in no orbital, as between the atoms. At the Fermi level it is so large that the named shells are a poor description. Most metals' empty p shells aren't projected on, so their neighbours' counts and shares take in part of that weight.", "The remaining notes are on the crystal's structure and ground state.", "Another structure of this formula, a measured one (COD 9013014) in space group Fm-3m, lies 35 meV per atom below the crystal."]}, "run_times": {"this_property": ["Our DFT code, r²SCAN single point with density of states (1 atom, 17×17×17 k-mesh, 32×32×32 k-mesh for the density of states): 9 s on 4 vCPUs (Intel Xeon)."]}}